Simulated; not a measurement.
{"material": "amorphous Sb₃₉Te₆₁", "family": "selector and phase-change alloys", "design": {"base": "Te", "second": "Sb", "second_percent": 39, "third": null, "third_percent": 0, "fourth": null, "fourth_percent": 0}, "nominal_atomic_percent": {"Sb": 39.0, "Te": 61.0}, "method": "One cell of this glass, which learned potentials quenched from the melt and DFT then relaxed. One cell's values scatter about the glass's. The melts were cooled under a load, which was chosen to bring six trial glasses near their measured densities. So fast a quench leaves more disorder than a real glass has, and the composition may really crystallise or unmix. The cells were relaxed in r²SCAN+rVV10 at one k-point, without spin, first by VASP and then more tightly by our DFT code, which moved this cell's atoms by up to 0.08 Å. The density, the neighbours, the spectrum and HSE06's levels are our DFT code's, of the cells as it left them. The moduli, the formation energy and any dielectric constant are VASP's, of the cells as VASP had left them. A cell counts as relaxed if no force is over 0.15 eV/Å. A learned potential proposes how the ions follow a strain or a field, and directions in which it slides are pinned. That can leave one cell's modulus a fifth too high. The moduli are Voigt's averages, an upper bound. Neighbours are counted within 0.4 Å of the sum of their covalent radii but not across four-membered rings, and their means are over the atoms. The mean bond length averages each kind of bond's median. The formation energy is from the elements' crystals and molecules, whose runs had their own cutoff and k-meshes, with no correction. The electrons' responses are plain r²SCAN's. The spectrum is our DFT code's, of independent electrons on a 2×2×2 mesh, with the empty bands raised by HSE06's shift. Tauc's line is fitted where α is 100,000 to 400,000 per cm. The index is at 1550 nm, from that spectrum alone. The index leaves out the defects' absorption, below the Tauc gap or under 0.25 eV in r²SCAN. From that cut up to the foot of the range of Tauc's fit, or to 0.2 eV above the cut if that is higher, ε₂ is capped by a curve of Tauc's form, (1 − cut/E)², which is scaled to meet the spectrum there, so that ε₂ falls to zero with no step. That shape is a choice. The cut, and the share of ε₂ that the cap keeps, are the whole glass's. A nearly gapless cell's index can be a fifth from the others'. In plain r²SCAN this cell's gap is 0.28 eV at Γ, but 0.03 eV on the spectrum's mesh, so a gap at Γ overstates its band gap.", "check_against_measurements": {"summary": "Against measurements on chalcogenide films and glasses, this method's mean error, and its root-mean-square error in a change, were: density 3% low and 4% (32 cases, and 1 with no value); Young's modulus 14% low and 20% (32 cases); index 7% high and 11% (18 cases); dielectric constant κ 4% high and 24% (8 cases, and 2 with no value); Tauc gap 22% low and 29% (27 cases). Over amorphous materials of all sorts, they were 1% high and 2% for 50 bond lengths, and 1% high and 13% for 53 coordination numbers. Between like materials the Tauc gap did no better than predicting no change. There were too few cases to judge dielectric constant κ. No formation energy or thermal conductivity was compared. The check didn't have the cap on the spectrum, or our DFT code's relaxation, spectra and levels, so the errors with those are untested.", "properties": {"density": {"bar": "met", "least_change_taken_as_resolved": "10%"}, "Young's modulus": {"bar": "missed, with an error in a change of 20%, against a bar of 13% and 44% for predicting no change", "least_change_taken_as_resolved": "22%"}, "refractive index": {"bar": "missed, with an error in a change of 11%, against a bar of 3.5% and 22% for predicting no change", "least_change_taken_as_resolved": "13%"}, "mean bond length": {"bar": "missed, with an error in a change of 2.7% among films, against a bar of 2% and 22% for predicting no change", "least_change_taken_as_resolved": "4%"}, "mean coordination number": {"bar": "missed, with an error in a change of 13% (15% among films), against a bar of 10% and 69% for predicting no change", "least_change_taken_as_resolved": "17%"}}, "failed": {"Tauc gap, between like materials": "an error in a change of 29%, against a bar of 9% and 24% for predicting no change"}}, "atoms_in_the_cell": {"Sb": 38, "Te": 60}, "density_g_per_cm3": 5.801, "youngs_modulus_gpa": null, "mean_coordination": 2.735, "mean_bond_length_angstrom": 2.899, "formation_energy_ev_per_atom": 0.006, "refractive_index": 5.055, "tauc_gap_ev": 0.599, "bulk_modulus_gpa": null, "shear_modulus_gpa": null, "hse06_gap_between_levels_at_gamma_ev": 0.404, "failures": ["It gave no response to a field. As VASP had left it, its gap in r²SCAN is under 0.25 eV, which is too narrow for a finite field."], "structure_from_the_learned_potential": {"cubic_cell_side_angstrom": 14.957, "positions_angstrom": {"Sb": [[11.119, 12.003, 14.694], [10.756, 9.195, 8.339], [1.893, 4.396, 11.725], [0.884, 7.107, 4.636], [2.698, 9.519, 6.868], [1.797, 14.727, 1.494], [12.357, 4.303, 1.745], [2.156, 1.012, 9.473], [13.441, 6.684, 13.791], [4.363, 6.403, 2.287], [0.564, 12.267, 8.543], [13.895, 11.78, 1.354], [14.237, 6.577, 7.684], [0.181, 13.412, 5.009], [9.14, 10.429, 13.143], [3.157, 10.586, 14.726], [12.893, 1.118, 2.543], [3.346, 2.797, 2.695], [10.961, 3.133, 12.637], [6.376, 12.812, 5.595], [7.181, 9.262, 3.478], [7.783, 12.752, 1.633], [10.204, 11.264, 4.911], [5.056, 7.01, 12.978], [5.424, 14.473, 11.745], [11.659, 4.653, 4.724], [6.086, 1.816, 8.429], [6.199, 4.017, 5.169], [9.309, 14.551, 10.969], [10.443, 2.748, 8.277], [7.989, 5.513, 10.618], [12.77, 6.333, 10.211], [0.966, 13.19, 12.491], [8.485, 5.676, 14.888], [7.916, 7.02, 6.672], [13.198, 0.185, 10.163], [0.566, 7.443, 0.846], [5.47, 10.583, 10.729]], "Te": [[3.906, 0.544, 6.995], [13.401, 8.598, 2.607], [5.435, 7.612, 5.011], [1.422, 3.827, 8.992], [3.964, 5.943, 10.586], [6.073, 8.254, 1.002], [6.778, 14.108, 9.16], [10.137, 6.21, 12.63], [6.785, 11.619, 14.027], [4.387, 0.133, 3.374], [10.08, 6.089, 8.677], [3.333, 3.171, 5.979], [5.127, 9.17, 8.302], [3.242, 9.459, 12.109], [2.622, 2.076, 0.028], [12.126, 7.821, 6.23], [3.437, 13.391, 14.283], [0.481, 1.4, 3.754], [0.526, 1.016, 11.993], [2.871, 12.335, 6.423], [7.678, 1.754, 5.985], [9.929, 10.277, 1.601], [2.975, 5.825, 14.661], [11.986, 11.738, 7.259], [0.517, 5.083, 2.645], [2.786, 12.934, 10.186], [9.313, 11.704, 10.599], [7.922, 10.588, 6.552], [14.025, 10.762, 5.571], [6.04, 3.702, 2.232], [9.763, 3.288, 0.897], [13.633, 3.975, 6.702], [12.536, 13.463, 3.638], [7.396, 8.545, 11.235], [0.411, 6.853, 11.646], [7.555, 0.499, 13.297], [10.006, 14.356, 0.698], [6.485, 4.411, 13.383], [10.728, 14.837, 8.325], [11.616, 0.19, 12.692], [1.371, 11.848, 2.901], [2.887, 6.116, 6.336], [11.463, 6.993, 1.441], [0.94, 9.364, 9.005], [2.579, 8.685, 2.975], [8.882, 13.725, 4.511], [6.262, 0.244, 1.23], [6.251, 5.23, 8.053], [12.385, 9.13, 10.598], [12.561, 3.215, 10.2], [0.354, 10.226, 14.156], [11.149, 1.904, 4.678], [14.816, 0.226, 7.631], [8.775, 5.531, 4.43], [13.595, 3.872, 13.929], [8.565, 2.651, 10.43], [13.528, 12.34, 10.769], [14.266, 14.287, 0.011], [5.367, 11.424, 3.291], [4.44, 2.083, 11.169]]}}, "structure_relaxed_by_dft": {"cubic_cell_side_angstrom": 15.206, "positions_angstrom": {"Sb": [[11.072, 12.976, 14.774], [11.079, 9.645, 8.484], [1.784, 4.521, 11.914], [1.008, 7.38, 4.724], [2.908, 9.657, 6.908], [1.757, 14.813, 1.496], [12.596, 4.684, 1.843], [2.182, 0.948, 9.643], [13.881, 6.88, 14.096], [4.54, 6.428, 2.473], [0.553, 12.333, 8.544], [14.089, 11.829, 0.874], [14.411, 6.676, 7.66], [14.728, 13.244, 4.709], [9.51, 10.871, 13.424], [3.306, 10.613, 14.821], [13.175, 1.479, 2.542], [3.195, 2.742, 2.935], [11.175, 3.347, 13.038], [6.569, 12.791, 5.639], [7.479, 9.271, 3.475], [7.542, 13.085, 1.557], [10.426, 12.16, 4.476], [5.167, 7.003, 13.249], [5.387, 14.134, 11.819], [11.725, 4.744, 4.822], [6.162, 1.834, 8.836], [6.246, 3.998, 5.443], [9.478, 14.667, 11.103], [10.68, 2.787, 8.738], [8.311, 5.586, 10.701], [12.994, 6.424, 10.236], [1.112, 13.441, 12.64], [8.888, 6.155, 15.06], [8.112, 7.22, 6.875], [13.55, 0.068, 10.404], [0.916, 7.441, 0.757], [5.729, 10.577, 10.961]], "Te": [[4.139, 0.459, 7.319], [13.923, 8.944, 2.499], [5.755, 7.736, 5.182], [1.261, 3.817, 9.248], [4.124, 5.721, 10.919], [6.246, 8.178, 1.074], [6.951, 14.343, 9.328], [10.659, 6.172, 12.738], [6.92, 11.641, 14.207], [4.186, 0.102, 3.546], [10.346, 6.054, 8.757], [3.535, 3.13, 6.306], [5.442, 9.708, 8.258], [3.355, 9.584, 12.163], [2.513, 2.026, 0.227], [12.196, 7.948, 6.4], [3.702, 13.437, 14.706], [0.415, 1.274, 3.839], [0.561, 1.035, 12.155], [2.459, 12.362, 6.173], [7.804, 1.883, 6.43], [9.859, 11.02, 1.885], [3.173, 5.616, 15.147], [12.602, 11.969, 7.597], [0.488, 5.381, 2.731], [2.882, 13.151, 10.189], [9.544, 11.808, 10.746], [8.45, 10.803, 6.243], [13.478, 10.671, 5.271], [6.013, 3.533, 2.534], [9.912, 3.812, 1.067], [13.509, 4.047, 6.916], [12.5, 13.887, 2.983], [7.457, 8.472, 11.75], [0.404, 7.002, 11.788], [7.155, 0.639, 13.555], [9.325, 15.055, 0.347], [6.845, 4.69, 13.838], [10.886, 15.048, 8.657], [11.802, 15.141, 12.9], [0.992, 11.732, 2.815], [2.914, 6.075, 6.297], [11.772, 7.399, 1.672], [1.016, 9.464, 8.943], [2.857, 8.766, 3.058], [8.528, 14.341, 4.197], [5.824, 0.352, 1.195], [6.448, 5.493, 8.361], [12.662, 9.176, 10.701], [12.799, 3.161, 10.684], [0.494, 10.442, 14.148], [11.307, 1.952, 4.617], [0.058, 0.209, 7.913], [8.92, 5.64, 4.666], [13.892, 4.07, 14.341], [8.778, 2.665, 10.844], [14.084, 12.472, 11.097], [14.613, 14.462, 15.018], [5.554, 11.38, 3.351], [4.765, 1.651, 11.86]]}}, "structure_as_vasp_had_left_it": {"cubic_cell_side_angstrom": 15.213, "positions_angstrom": {"Sb": [[11.071, 12.974, 14.779], [11.088, 9.67, 8.525], [1.797, 4.508, 11.929], [0.998, 7.4, 4.715], [2.896, 9.658, 6.886], [1.757, 14.821, 1.507], [12.62, 4.683, 1.846], [2.19, 0.942, 9.65], [13.874, 6.888, 14.098], [4.553, 6.438, 2.486], [0.55, 12.333, 8.551], [14.092, 11.838, 0.859], [14.426, 6.69, 7.639], [14.677, 13.259, 4.698], [9.511, 10.864, 13.416], [3.338, 10.619, 14.823], [13.178, 1.498, 2.526], [3.191, 2.748, 2.955], [11.19, 3.337, 13.049], [6.583, 12.769, 5.685], [7.493, 9.275, 3.489], [7.53, 13.099, 1.572], [10.434, 12.178, 4.468], [5.174, 7.024, 13.255], [5.388, 14.126, 11.846], [11.723, 4.752, 4.818], [6.176, 1.837, 8.863], [6.257, 3.999, 5.463], [9.483, 14.68, 11.11], [10.696, 2.803, 8.735], [8.307, 5.584, 10.725], [13.014, 6.424, 10.23], [1.121, 13.444, 12.65], [8.901, 6.147, 15.072], [8.108, 7.216, 6.902], [13.557, 0.072, 10.418], [0.933, 7.444, 0.738], [5.723, 10.586, 10.943]], "Te": [[4.157, 0.459, 7.324], [13.93, 8.967, 2.501], [5.749, 7.73, 5.184], [1.298, 3.813, 9.245], [4.126, 5.731, 10.924], [6.266, 8.18, 1.075], [6.96, 14.342, 9.344], [10.666, 6.177, 12.734], [6.921, 11.648, 14.199], [4.179, 0.101, 3.556], [10.341, 6.061, 8.764], [3.536, 3.118, 6.31], [5.442, 9.72, 8.232], [3.355, 9.577, 12.159], [2.511, 2.034, 0.233], [12.178, 7.952, 6.413], [3.711, 13.453, 14.711], [0.407, 1.252, 3.841], [0.574, 1.041, 12.167], [2.435, 12.375, 6.174], [7.827, 1.886, 6.454], [9.851, 11.022, 1.88], [3.175, 5.62, 15.148], [12.632, 11.978, 7.61], [0.483, 5.386, 2.722], [2.899, 13.147, 10.2], [9.551, 11.811, 10.733], [8.491, 10.778, 6.248], [13.408, 10.668, 5.243], [6.007, 3.536, 2.537], [9.928, 3.789, 1.052], [13.513, 4.046, 6.909], [12.476, 13.903, 2.948], [7.457, 8.474, 11.737], [0.403, 6.988, 11.782], [7.149, 0.655, 13.572], [9.326, 15.059, 0.361], [6.847, 4.693, 13.837], [10.905, 15.061, 8.664], [11.809, 15.164, 12.919], [0.977, 11.747, 2.825], [2.897, 6.076, 6.288], [11.788, 7.404, 1.655], [1.011, 9.45, 8.935], [2.852, 8.781, 3.036], [8.496, 14.353, 4.199], [5.817, 0.366, 1.196], [6.432, 5.476, 8.372], [12.691, 9.179, 10.731], [12.826, 3.17, 10.688], [0.514, 10.449, 14.151], [11.303, 1.952, 4.603], [0.061, 0.196, 7.917], [8.912, 5.647, 4.671], [13.907, 4.071, 14.348], [8.795, 2.659, 10.853], [14.086, 12.475, 11.115], [14.623, 14.478, 15.019], [5.55, 11.379, 3.389], [4.772, 1.652, 11.876]]}}, "notes_on_the_results": {"why_null": "Values of youngs_modulus_gpa, bulk_modulus_gpa and shear_modulus_gpa that aren't known to be sound are left out."}, "run_times": ["melt and quench on a learned NEP in LAMMPS, and an anneal on PET-MAD-S 1.6, 6 runs (98 to 102 atoms): 1,410 to 1,587 s each on 4 vCPUs (AMD EPYC).", "r²SCAN+rVV10 relaxation in our DFT code, 6 runs (98 to 102 atoms): 72 to 286 s each on 8 vCPUs (AMD EPYC, Intel Xeon).", "r²SCAN optical spectrum and HSE06 levels in our DFT code, 6 runs (98 to 102 atoms): 127 to 173 s each on 16 vCPUs (AMD EPYC)."]}